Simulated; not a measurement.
{"material": "amorphous Al₀.₆Ti₀.₄O₁.₇ on InGaAs₂", "family": "amorphous insulators on silicon, germanium and other cubic channels", "design": {"channel": "InGaAs2", "host": "Al", "guest": "Ti", "share": 0.4, "nitrogen": 0}, "what": "one periodic stack of amorphous Al₀.₆Ti₀.₄O₁.₇ and InGaAs₂(001), with two interfaces", "formula": "Al36Ga24In24Ti24As40O114", "method": "A stack is periodic, with two abrupt interfaces on InGaAs₂(001), and has no native oxide, interlayer, hydrogen or fixed charge. Both of the channel's faces end in Ga and In. The insulator has just enough extra anions to take the electrons of the faces' cut bonds. The channel is an unstrained, ordered cell of eight atoms, and not a random alloy. The insulator was melted and quenched between the faces by the learned potential PET-MAD, with every mass set to 25 u, under restraints that keep the channel whole, its back bonds free of anions, the anions apart and the film unpolarised. Then r²SCAN relaxed it for up to about eight steps at one k-point, with the channel's inner planes held, and lined up the two sides by the potentials at their atoms. The insulator's edges are medians over 6 cells of the glass alone, which PET-MAD quenched and r²SCAN relaxed. They are from PBE0 with 1/ε∞ of exact exchange, in one snapshot of PET-MAD's zero-point and 300 K vibrations. The channel's edges are HSE06's at r²SCAN's lattice, with the valence edge raised as spin–orbit coupling raises r²SCAN's. The code is our DFT code, but for the channel's lattice and spin–orbit shift and the glass's ε∞, which are VASP's.", "check_against_measurements": {"summary": "This method failed its check, against internal photoemission from one group on 12 channels and photoemission from seven groups on silicon. Between channels, a change in the insulator's conduction edge over the channel's valence edge was 0.68 eV off (root mean square), where 0.5 was allowed and predicting no change gives 0.70. A change of insulator was 0.69 eV off for electrons, against 0.64, and 0.87 for holes, against 0.92. Without silica, both were about twice as far off as predicting no change. Against internal photoemission, the conduction edges of insulators other than silica lay 0.5 eV too low on silicon, on average, and 0.5 eV too high on germanium. Barriers for holes were 0.7 eV too high on average, and Al₂O₃'s and HfO₂'s on silicon 0.9 to 2.3 eV too high. Nine of the alloy channels weren't compared, SiGe among them. The channel's gap, which the barrier for electrons subtracts, is unchecked, as are the density, the permittivity and the bonds.", "properties": {}}, "caveats": ["The potential feels no long-range field, and it sets where the ions near the interface end up, and so the interface's dipole. Melting eight pairs again in r²SCAN moved their mean barriers by up to 0.7 eV, and the standard errors leave that out.", "A stack has a gap if r²SCAN gives it over 0.3 eV at its one k-point. The others are averaged in, and the mean is unsound if they are the majority.", "By our own rule, a cell is partly crystallised if its cations' strongest Bragg peak is over half a perfect crystal's. Glassy ones have 0.15 to 0.4 of it, and some lie between.", "The hybrid's gaps of these glasses can miss those of real films by about 2 eV either way. Silica's is 9.9 eV against a measured 8.9 (Afanas'ev and Stesmans, 2000)."], "against_photoemission": "This very pair wasn't compared. In the check's Al₂O₃ on InGaAs₂, the insulator's conduction edge over the channel's valence edge is 0.27 eV below one group's measured value, and the barrier for holes is 1.33 eV above what follows from that group's gap of the insulator. This design may miss by another amount.", "this_stack": {"electron_barrier_ev": 1.807, "hole_barrier_ev": 3.526, "r2scan_gap_at_one_k_point_ev": 1.242}, "mean_of_all_stacks": {"electron_barrier_ev": 2.024, "hole_barrier_ev": 3.308, "percent_with_a_gap": 100.0}, "partly_crystallised": false, "strongest_bragg_peak_of_the_cations": 0.183, "mean_atom_of_the_channel_faces": {"bonds_to_insulator_anions": 2.125, "bonds_to_insulator_cations": 0.25, "bonds_along_the_face": 0.0, "share_with_under_four_bonds": 0.0}, "largest_force_left_ev_angstrom": 0.133, "quench_ps": 13.8, "structure_from_learned_potential": {"lattice_angstrom": [[11.782, 0.0, 0.0], [0.0, 11.782, 0.0], [0.0, 0.0, 32.739]], "sites_fractional": [["Ga", 0.98, 0.9904, 0.4441], ["In", 0.2912, 0.2677, 0.4394], ["Ga", 0.0217, 0.4939, 0.4445], ["In", 0.2739, 0.7517, 0.4591], ["Ga", 0.484, 0.984, 0.4356], ["In", 0.7893, 0.2667, 0.4615], ["Ga", 0.5106, 0.4813, 0.4549], ["In", 0.7767, 0.7756, 0.4532], ["As", 0.1289, 0.3707, 0.4002], ["As", 0.3839, 0.1197, 0.3935], ["As", 0.1192, 0.8635, 0.4108], ["As", 0.3936, 0.6199, 0.4096], ["As", 0.6341, 0.3675, 0.4095], ["As", 0.8944, 0.1432, 0.4042], ["As", 0.6187, 0.8592, 0.4028], ["As", 0.8908, 0.6265, 0.4081], ["Ga", 0.0057, 0.2539, 0.3575], ["In", 0.2375, 0.9898, 0.3589], ["Ga", 0.0012, 0.75, 0.3609], ["In", 0.2585, 0.5095, 0.3597], ["Ga", 0.5107, 0.2549, 0.3593], ["In", 0.7532, 0.005, 0.3633], ["Ga", 0.4982, 0.743, 0.3599], ["In", 0.7515, 0.5016, 0.3621], ["As", 0.1151, 0.125, 0.3149], ["As", 0.385, 0.375, 0.3149], ["As", 0.1151, 0.625, 0.3149], ["As", 0.385, 0.875, 0.3149], ["As", 0.6151, 0.125, 0.3149], ["As", 0.885, 0.375, 0.3149], ["As", 0.6151, 0.625, 0.3149], ["As", 0.885, 0.875, 0.3149], ["Ga", 0.0, 0.0, 0.2699], ["In", 0.25, 0.25, 0.2699], ["Ga", 0.0, 0.5, 0.2699], ["In", 0.25, 0.75, 0.2699], ["Ga", 0.5, 0.0, 0.2699], ["In", 0.75, 0.25, 0.2699], ["Ga", 0.5, 0.5, 0.2699], ["In", 0.75, 0.75, 0.2699], ["As", 0.1151, 0.375, 0.2249], ["As", 0.385, 0.125, 0.2249], ["As", 0.1151, 0.875, 0.2249], ["As", 0.385, 0.625, 0.2249], ["As", 0.6151, 0.375, 0.2249], ["As", 0.885, 0.125, 0.2249], ["As", 0.6151, 0.875, 0.2249], ["As", 0.885, 0.625, 0.2249], ["Ga", 0.0, 0.25, 0.1799], ["In", 0.25, 0.0, 0.1799], ["Ga", 0.0, 0.75, 0.1799], ["In", 0.25, 0.5, 0.1799], ["Ga", 0.5, 0.25, 0.1799], ["In", 0.75, 0.0, 0.1799], ["Ga", 0.5, 0.75, 0.1799], ["In", 0.75, 0.5, 0.1799], ["As", 0.1151, 0.125, 0.1349], ["As", 0.385, 0.375, 0.1349], ["As", 0.1151, 0.625, 0.1349], ["As", 0.385, 0.875, 0.1349], ["As", 0.6151, 0.125, 0.1349], ["As", 0.885, 0.375, 0.1349], ["As", 0.6151, 0.625, 0.1349], ["As", 0.885, 0.875, 0.1349], ["Ga", 0.997, 0.0011, 0.0886], ["In", 0.2587, 0.2472, 0.0888], ["Ga", 0.9982, 0.4993, 0.0909], ["In", 0.2434, 0.7599, 0.0923], ["Ga", 0.4954, 0.0004, 0.0882], ["In", 0.7487, 0.253, 0.0908], ["Ga", 0.4997, 0.4968, 0.0912], ["In", 0.7476, 0.7547, 0.0892], ["As", 0.1216, 0.3796, 0.0476], ["As", 0.3951, 0.133, 0.0379], ["As", 0.1248, 0.8887, 0.043], ["As", 0.3685, 0.6206, 0.0535], ["As", 0.6314, 0.3924, 0.0476], ["As", 0.8745, 0.1263, 0.0434], ["As", 0.6072, 0.8773, 0.0421], ["As", 0.8801, 0.6207, 0.0466], ["Ga", 0.9958, 0.2643, 0.0063], ["In", 0.2244, 0.0471, 0.9937], ["Ga", 0.0093, 0.7418, 0.0091], ["In", 0.2239, 0.5293, 0.0011], ["Ga", 0.5304, 0.272, 0.9992], ["In", 0.7121, 0.0351, 0.9972], ["Ga", 0.4781, 0.7374, 0.0074], ["In", 0.7154, 0.555, 0.9949], ["O", 0.2338, 0.084, 0.9266], ["O", 0.3825, 0.9039, 0.4692], ["O", 0.0555, 0.9395, 0.5958], ["O", 0.9682, 0.9813, 0.6629], ["O", 0.1673, 0.3167, 0.9165], ["O", 0.8488, 0.5015, 0.8978], ["O", 0.197, 0.0785, 0.8379], ["O", 0.4134, 0.6251, 0.8069], ["O", 0.0006, 0.3583, 0.8574], ["O", 0.8033, 0.5887, 0.7566], ["Al", 0.5931, 0.8795, 0.556], ["O", 0.0635, 0.4468, 0.5382], ["O", 0.1998, 0.7417, 0.9117], ["O", 0.1931, 0.5536, 0.5814], ["O", 0.6279, 0.4717, 0.575], ["O", 0.4481, 0.6257, 0.5744], ["O", 0.7289, 0.1761, 0.7648], ["O", 0.6207, 0.819, 0.8553], ["O", 0.2168, 0.7568, 0.822], ["Ti", 0.8761, 0.7166, 0.5555], ["Al", 0.339, 0.7509, 0.7939], ["Al", 0.5464, 0.318, 0.7648], ["O", 0.5329, 0.5243, 0.9068], ["Al", 0.821, 0.977, 0.5094], ["O", 0.9621, 0.7323, 0.9059], ["O", 0.845, 0.5697, 0.5389], ["Al", 0.6465, 0.8993, 0.6705], ["Al", 0.6853, 0.225, 0.9159], ["O", 0.0756, 0.9032, 0.8686], ["Al", 0.0294, 0.429, 0.7474], ["O", 0.1213, 0.3188, 0.7638], ["Ti", 0.8844, 0.9286, 0.6116], ["Ti", 0.1856, 0.4084, 0.8748], ["Al", 0.5376, 0.5493, 0.7876], ["O", 0.3043, 0.4251, 0.5276], ["Al", 0.2136, 0.2025, 0.598], ["Ti", 0.0907, 0.0078, 0.544], ["O", 0.4461, 0.8518, 0.8132], ["O", 0.5883, 0.5402, 0.8385], ["O", 0.9404, 0.9389, 0.8139], ["Al", 0.6715, 0.1572, 0.8238], ["Ti", 0.0773, 0.4449, 0.5952], ["O", 0.2318, 0.0813, 0.7495], ["Ti", 0.8377, 0.8045, 0.9378], ["Ti", 0.1766, 0.2035, 0.7901], ["O", 0.5616, 0.0999, 0.4616], ["Ti", 0.3702, 0.9423, 0.6517], ["O", 0.9304, 0.6872, 0.8241], ["O", 0.2676, 0.2639, 0.6996], ["Al", 0.203, 0.8261, 0.8668], ["O", 0.4392, 0.0738, 0.5312], ["O", 0.8636, 0.0341, 0.7382], ["Ti", 0.94, 0.8148, 0.8545], ["O", 0.7632, 0.35, 0.5205], ["O", 0.5448, 0.6041, 0.9859], ["O", 0.5651, 0.5683, 0.4962], ["O", 0.6305, 0.0173, 0.7077], ["O", 0.4175, 0.7071, 0.8866], ["O", 0.0636, 0.3987, 0.6925], ["O", 0.366, 0.0274, 0.6093], ["Al", 0.4617, 0.8437, 0.8699], ["O", 0.8497, 0.433, 0.6628], ["Ti", 0.888, 0.1985, 0.7717], ["Ti", 0.8967, 0.4293, 0.5314], ["O", 0.2725, 0.2093, 0.4983], ["O", 0.8309, 0.9443, 0.453], ["O", 0.3535, 0.232, 0.5816], ["O", 0.3139, 0.8204, 0.747], ["O", 0.8155, 0.8703, 0.88], ["Al", 0.3481, 0.1708, 0.7297], ["Ti", 0.2197, 0.9307, 0.7312], ["O", 0.6589, 0.9376, 0.5119], ["O", 0.5078, 0.8792, 0.6529], ["O", 0.927, 0.8443, 0.9791], ["Al", 0.907, 0.0968, 0.6876], ["O", 0.3434, 0.4512, 0.8642], ["O", 0.2135, 0.9202, 0.6727], ["O", 0.6337, 0.1819, 0.9652], ["O", 0.1576, 0.1297, 0.6424], ["O", 0.8235, 0.1782, 0.6539], ["O", 0.7199, 0.8732, 0.7634], ["O", 0.3242, 0.9129, 0.8761], ["Al", 0.1076, 0.9897, 0.6429], ["O", 0.8999, 0.7732, 0.7478], ["Ti", 0.308, 0.0707, 0.8766], ["O", 0.152, 0.3293, 0.6205], ["Al", 0.1285, 0.6803, 0.5995], ["O", 0.5566, 0.2475, 0.8121], ["O", 0.641, 0.3313, 0.8816], ["Ti", 0.676, 0.4747, 0.8825], ["Al", 0.1148, 0.1778, 0.924], ["O", 0.021, 0.141, 0.7995], ["O", 0.8473, 0.81, 0.5128], ["O", 0.4328, 0.3499, 0.4707], ["O", 0.6556, 0.7435, 0.5622], ["O", 0.8351, 0.2593, 0.9138], ["O", 0.1387, 0.5631, 0.4724], ["Al", 0.3504, 0.7323, 0.5656], ["Ti", 0.5993, 0.8443, 0.8024], ["O", 0.9852, 0.0116, 0.5011], ["O", 0.7024, 0.7723, 0.6894], ["O", 0.2773, 0.6859, 0.5194], ["O", 0.8473, 0.9957, 0.5654], ["Al", 0.9411, 0.9118, 0.7606], ["O", 0.7246, 0.258, 0.5972], ["O", 0.2196, 0.3034, 0.8344], ["O", 0.0831, 0.1601, 0.976], ["Al", 0.4695, 0.5034, 0.9543], ["Al", 0.8313, 0.3206, 0.6293], ["Ti", 0.3906, 0.3092, 0.8272], ["Al", 0.6978, 0.1145, 0.6169], ["Al", 0.9706, 0.5101, 0.6743], ["O", 0.7968, 0.4598, 0.8283], ["O", 0.8869, 0.3521, 0.758], ["O", 0.9265, 0.3749, 0.5889], ["Al", 0.4478, 0.5707, 0.8616], ["O", 0.1261, 0.1453, 0.5605], ["Al", 0.7778, 0.4524, 0.7747], ["Ti", 0.1295, 0.2602, 0.6807], ["O", 0.0163, 0.1322, 0.8845], ["O", 0.7427, 0.9749, 0.6389], ["O", 0.3973, 0.0544, 0.6946], ["O", 0.4009, 0.1856, 0.8666], ["O", 0.8262, 0.2014, 0.8278], ["O", 0.6376, 0.0145, 0.8051], ["Al", 0.3636, 0.9521, 0.5201], ["O", 0.5494, 0.2415, 0.5432], ["O", 0.2177, 0.9419, 0.5274], ["O", 0.5586, 0.1507, 0.6377], ["Al", 0.4697, 0.1234, 0.5845], ["Al", 0.917, 0.2373, 0.8689], ["O", 0.3832, 0.799, 0.97], ["Al", 0.9456, 0.6386, 0.7691], ["O", 0.605, 0.0326, 0.578], ["O", 0.3421, 0.2226, 0.7825], ["O", 0.5235, 0.9481, 0.9023], ["O", 0.0084, 0.512, 0.7944], ["O", 0.9412, 0.3803, 0.9764], ["O", 0.4428, 0.368, 0.9713], ["Ti", 0.6071, 0.0946, 0.5124], ["Ti", 0.5811, 0.6016, 0.5514], ["O", 0.4447, 0.4157, 0.787], ["Ti", 0.6702, 0.9556, 0.8915], ["O", 0.7615, 0.1274, 0.5042], ["O", 0.4403, 0.8518, 0.5516], ["Ti", 0.9413, 0.5008, 0.8484], ["O", 0.3288, 0.5662, 0.9499], ["O", 0.4999, 0.2258, 0.7251], ["Ti", 0.2034, 0.5357, 0.523], ["Al", 0.3344, 0.7095, 0.9324], ["O", 0.092, 0.6376, 0.9749], ["Al", 0.7085, 0.0254, 0.7543], ["O", 0.2504, 0.7656, 0.6043], ["O", 0.7072, 0.4319, 0.9484], ["O", 0.6051, 0.6955, 0.7725], ["O", 0.731, 0.9424, 0.9432], ["Ti", 0.3774, 0.2855, 0.5235], ["Al", 0.5336, 0.121, 0.6884], ["Al", 0.0818, 0.653, 0.9208], ["O", 0.0271, 0.7121, 0.5618], ["O", 0.9983, 0.57, 0.7231], ["O", 0.0097, 0.1832, 0.7096], ["O", 0.0821, 0.905, 0.747], ["O", 0.6792, 0.1109, 0.879], ["Al", 0.6574, 0.3365, 0.5585], ["O", 0.8585, 0.7827, 0.6075], ["O", 0.9259, 0.4013, 0.4752], ["Ti", 0.7394, 0.7298, 0.7391], ["O", 0.0914, 0.5394, 0.8851], ["Al", 0.0477, 0.034, 0.8405], ["Al", 0.8492, 0.3972, 0.9373], ["O", 0.758, 0.6914, 0.9547], ["O", 0.6358, 0.4393, 0.76], ["O", 0.0402, 0.5738, 0.6315]]}, "structure_after_r2scan": {"lattice_angstrom": [[11.782, 0.0, 0.0], [0.0, 11.782, 0.0], [0.0, 0.0, 32.739]], "sites_fractional": [["Ga", 0.9761, 0.9876, 0.4441], ["In", 0.286, 0.2667, 0.4395], ["Ga", 0.0154, 0.493, 0.4442], ["In", 0.2677, 0.7491, 0.459], ["Ga", 0.4768, 0.9839, 0.4355], ["In", 0.7836, 0.2626, 0.4611], ["Ga", 0.5047, 0.4794, 0.4548], ["In", 0.7683, 0.7733, 0.453], ["As", 0.1247, 0.3695, 0.4004], ["As", 0.3794, 0.1207, 0.3931], ["As", 0.1152, 0.8605, 0.4111], ["As", 0.3907, 0.6194, 0.4099], ["As", 0.6299, 0.3646, 0.4099], ["As", 0.8924, 0.1418, 0.4043], ["As", 0.6132, 0.859, 0.4031], ["As", 0.8866, 0.6269, 0.408], ["Ga", 0.0039, 0.2521, 0.3573], ["In", 0.2345, 0.9868, 0.3593], ["Ga", 0.999, 0.7479, 0.3609], ["In", 0.2564, 0.5076, 0.3603], ["Ga", 0.5089, 0.2539, 0.3595], ["In", 0.751, 0.0031, 0.3638], ["Ga", 0.4955, 0.7412, 0.3599], ["In", 0.7492, 0.4991, 0.3626], ["As", 0.1151, 0.125, 0.3149], ["As", 0.385, 0.375, 0.3149], ["As", 0.1151, 0.625, 0.3149], ["As", 0.385, 0.875, 0.3149], ["As", 0.6151, 0.125, 0.3149], ["As", 0.885, 0.375, 0.3149], ["As", 0.6151, 0.625, 0.3149], ["As", 0.885, 0.875, 0.3149], ["Ga", 0.0, 0.0, 0.2699], ["In", 0.25, 0.25, 0.2699], ["Ga", 0.0, 0.5, 0.2699], ["In", 0.25, 0.75, 0.2699], ["Ga", 0.5, 0.0, 0.2699], ["In", 0.75, 0.25, 0.2699], ["Ga", 0.5, 0.5, 0.2699], ["In", 0.75, 0.75, 0.2699], ["As", 0.1151, 0.375, 0.2249], ["As", 0.385, 0.125, 0.2249], ["As", 0.1151, 0.875, 0.2249], ["As", 0.385, 0.625, 0.2249], ["As", 0.6151, 0.375, 0.2249], ["As", 0.885, 0.125, 0.2249], ["As", 0.6151, 0.875, 0.2249], ["As", 0.885, 0.625, 0.2249], ["Ga", 0.0, 0.25, 0.1799], ["In", 0.25, 0.0, 0.1799], ["Ga", 0.0, 0.75, 0.1799], ["In", 0.25, 0.5, 0.1799], ["Ga", 0.5, 0.25, 0.1799], ["In", 0.75, 0.0, 0.1799], ["Ga", 0.5, 0.75, 0.1799], ["In", 0.75, 0.5, 0.1799], ["As", 0.1151, 0.125, 0.1349], ["As", 0.385, 0.375, 0.1349], ["As", 0.1151, 0.625, 0.1349], ["As", 0.385, 0.875, 0.1349], ["As", 0.6151, 0.125, 0.1349], ["As", 0.885, 0.375, 0.1349], ["As", 0.6151, 0.625, 0.1349], ["As", 0.885, 0.875, 0.1349], ["Ga", 0.9966, 0.0008, 0.0882], ["In", 0.258, 0.2465, 0.0887], ["Ga", 0.9975, 0.4994, 0.0907], ["In", 0.2439, 0.7598, 0.0915], ["Ga", 0.4954, 0.9982, 0.0879], ["In", 0.7501, 0.2515, 0.0905], ["Ga", 0.4991, 0.4971, 0.0913], ["In", 0.7486, 0.753, 0.0886], ["As", 0.1191, 0.3776, 0.0468], ["As", 0.39, 0.1281, 0.037], ["As", 0.1213, 0.8861, 0.0415], ["As", 0.3672, 0.6172, 0.052], ["As", 0.6261, 0.3876, 0.047], ["As", 0.8737, 0.1242, 0.0419], ["As", 0.6039, 0.8717, 0.0412], ["As", 0.8752, 0.6134, 0.0453], ["Ga", 0.9924, 0.2644, 0.0049], ["In", 0.2165, 0.0461, 0.9919], ["Ga", 0.0049, 0.737, 0.0089], ["In", 0.2207, 0.5264, 0.0002], ["Ga", 0.5233, 0.2643, 0.9996], ["In", 0.7077, 0.0313, 0.9978], ["Ga", 0.4779, 0.7299, 0.0047], ["In", 0.7111, 0.538, 0.9924], ["O", 0.2239, 0.0819, 0.9227], ["O", 0.376, 0.9016, 0.4688], ["O", 0.0473, 0.9348, 0.5962], ["O", 0.9579, 0.9786, 0.6631], ["O", 0.157, 0.3126, 0.9125], ["O", 0.8385, 0.4977, 0.8954], ["O", 0.19, 0.0712, 0.834], ["O", 0.4038, 0.6216, 0.8047], ["O", 0.9904, 0.3563, 0.8534], ["O", 0.793, 0.5888, 0.7562], ["Al", 0.5858, 0.8754, 0.5554], ["O", 0.0556, 0.4435, 0.5375], ["O", 0.1949, 0.7341, 0.9096], ["O", 0.1847, 0.5493, 0.581], ["O", 0.6224, 0.4691, 0.5748], ["O", 0.4402, 0.6213, 0.5743], ["O", 0.7328, 0.1829, 0.7513], ["O", 0.6146, 0.821, 0.8545], ["O", 0.2097, 0.7554, 0.8205], ["Ti", 0.8703, 0.7129, 0.5549], ["Al", 0.3323, 0.7502, 0.7927], ["Al", 0.5379, 0.3153, 0.7616], ["O", 0.5271, 0.5107, 0.9037], ["Al", 0.8153, 0.9728, 0.509], ["O", 0.9569, 0.7276, 0.9049], ["O", 0.838, 0.5667, 0.538], ["Al", 0.6361, 0.8961, 0.6707], ["Al", 0.6836, 0.2385, 0.9194], ["O", 0.0686, 0.8996, 0.8677], ["Al", 0.0199, 0.4297, 0.7457], ["O", 0.111, 0.3135, 0.758], ["Ti", 0.8752, 0.9245, 0.6118], ["Ti", 0.1751, 0.4056, 0.8715], ["Al", 0.5264, 0.5468, 0.7849], ["O", 0.2941, 0.4208, 0.5271], ["Al", 0.2049, 0.1994, 0.5997], ["Ti", 0.0839, 0.0027, 0.5446], ["O", 0.4388, 0.8507, 0.8127], ["O", 0.5783, 0.5325, 0.8354], ["O", 0.9333, 0.9341, 0.8134], ["Al", 0.6588, 0.1636, 0.831], ["Ti", 0.068, 0.4407, 0.5945], ["O", 0.2122, 0.0857, 0.7442], ["Ti", 0.8296, 0.7951, 0.9376], ["Ti", 0.1634, 0.1987, 0.7874], ["O", 0.5557, 0.0981, 0.4618], ["Ti", 0.3594, 0.9363, 0.6511], ["O", 0.9203, 0.6831, 0.8235], ["O", 0.2602, 0.2674, 0.6964], ["Al", 0.1957, 0.8224, 0.8658], ["O", 0.4333, 0.068, 0.5315], ["O", 0.853, 0.0209, 0.7368], ["Ti", 0.9318, 0.8113, 0.8546], ["O", 0.7542, 0.3476, 0.5193], ["O", 0.5431, 0.5953, 0.9821], ["O", 0.5582, 0.5665, 0.4964], ["O", 0.6183, 0.013, 0.7078], ["O", 0.4138, 0.701, 0.8846], ["O", 0.0519, 0.3976, 0.6902], ["O", 0.3541, 0.0224, 0.609], ["Al", 0.4557, 0.841, 0.8696], ["O", 0.8389, 0.4283, 0.6608], ["Ti", 0.8805, 0.2028, 0.7647], ["Ti", 0.8887, 0.4259, 0.5304], ["O", 0.2685, 0.2035, 0.4981], ["O", 0.8275, 0.9399, 0.4528], ["O", 0.3446, 0.2268, 0.5819], ["O", 0.3085, 0.8221, 0.7459], ["O", 0.8087, 0.8675, 0.8806], ["Al", 0.3365, 0.1709, 0.7269], ["Ti", 0.2102, 0.9292, 0.7303], ["O", 0.6517, 0.9337, 0.5112], ["O", 0.4983, 0.8765, 0.6522], ["O", 0.9202, 0.8365, 0.9779], ["Al", 0.8887, 0.0899, 0.6873], ["O", 0.3344, 0.4459, 0.8609], ["O", 0.2025, 0.9161, 0.6723], ["O", 0.6308, 0.1782, 0.9663], ["O", 0.1432, 0.1286, 0.6445], ["O", 0.814, 0.1718, 0.6513], ["O", 0.708, 0.874, 0.763], ["O", 0.317, 0.9086, 0.875], ["Al", 0.0963, 0.9874, 0.6433], ["O", 0.8897, 0.7712, 0.7472], ["Ti", 0.2993, 0.0667, 0.8738], ["O", 0.1419, 0.3262, 0.6204], ["Al", 0.12, 0.6759, 0.5989], ["O", 0.5491, 0.2435, 0.8081], ["O", 0.6416, 0.3186, 0.8745], ["Ti", 0.6695, 0.4653, 0.8779], ["Al", 0.1038, 0.1742, 0.9212], ["O", 0.0116, 0.1394, 0.798], ["O", 0.8406, 0.8056, 0.5123], ["O", 0.4257, 0.3487, 0.4709], ["O", 0.6486, 0.7402, 0.5617], ["O", 0.836, 0.2552, 0.9102], ["O", 0.1316, 0.5631, 0.472], ["Al", 0.343, 0.7282, 0.5657], ["Ti", 0.592, 0.8467, 0.8019], ["O", 0.9798, 0.0082, 0.5014], ["O", 0.6904, 0.7684, 0.6894], ["O", 0.271, 0.6825, 0.5193], ["O", 0.8394, 0.9892, 0.565], ["Al", 0.9326, 0.9079, 0.7603], ["O", 0.7144, 0.2536, 0.5959], ["O", 0.2081, 0.302, 0.8302], ["O", 0.0768, 0.1589, 0.9736], ["Al", 0.4642, 0.4951, 0.9521], ["Al", 0.822, 0.3153, 0.6276], ["Ti", 0.3792, 0.3057, 0.8239], ["Al", 0.6885, 0.1107, 0.6164], ["Al", 0.9571, 0.5088, 0.6726], ["O", 0.7878, 0.4595, 0.8258], ["O", 0.8789, 0.3593, 0.7557], ["O", 0.9173, 0.3691, 0.5874], ["Al", 0.4402, 0.5644, 0.8596], ["O", 0.1199, 0.1393, 0.5619], ["Al", 0.7661, 0.4514, 0.7724], ["Ti", 0.1172, 0.2582, 0.6834], ["O", 0.0081, 0.1287, 0.8809], ["O", 0.7328, 0.9706, 0.639], ["O", 0.3856, 0.0507, 0.6937], ["O", 0.3908, 0.1832, 0.863], ["O", 0.8108, 0.1996, 0.8234], ["O", 0.6374, 0.0254, 0.8048], ["Al", 0.3565, 0.9479, 0.5199], ["O", 0.5406, 0.24, 0.5422], ["O", 0.2107, 0.9369, 0.5276], ["O", 0.5479, 0.1448, 0.6368], ["Al", 0.4604, 0.1181, 0.5846], ["Al", 0.9078, 0.232, 0.8632], ["O", 0.3824, 0.7908, 0.9672], ["Al", 0.9361, 0.6372, 0.7679], ["O", 0.5981, 0.0288, 0.5773], ["O", 0.3306, 0.2149, 0.7801], ["O", 0.5155, 0.947, 0.9014], ["O", 0.0043, 0.5127, 0.7928], ["O", 0.938, 0.3796, 0.9739], ["O", 0.4406, 0.3596, 0.9692], ["Ti", 0.6014, 0.0914, 0.5124], ["Ti", 0.5739, 0.5988, 0.5516], ["O", 0.4332, 0.4107, 0.7836], ["Ti", 0.6639, 0.9546, 0.8934], ["O", 0.7557, 0.1226, 0.5034], ["O", 0.4331, 0.8473, 0.5512], ["Ti", 0.9328, 0.5006, 0.8462], ["O", 0.3239, 0.5582, 0.9472], ["O", 0.4877, 0.2244, 0.7224], ["Ti", 0.1952, 0.5333, 0.5226], ["Al", 0.3296, 0.7019, 0.9305], ["O", 0.0879, 0.6333, 0.9738], ["Al", 0.7012, 0.0294, 0.7538], ["O", 0.2422, 0.7604, 0.6042], ["O", 0.701, 0.4025, 0.9435], ["O", 0.5951, 0.6966, 0.7726], ["O", 0.7204, 0.9296, 0.9447], ["Ti", 0.3703, 0.283, 0.5236], ["Al", 0.5229, 0.1161, 0.6877], ["Al", 0.0758, 0.648, 0.92], ["O", 0.0218, 0.7086, 0.5599], ["O", 0.9866, 0.5691, 0.7212], ["O", 0.9808, 0.1851, 0.7119], ["O", 0.0746, 0.9005, 0.747], ["O", 0.6739, 0.1104, 0.8837], ["Al", 0.6489, 0.3342, 0.5576], ["O", 0.8527, 0.7783, 0.6071], ["O", 0.9187, 0.3995, 0.4743], ["Ti", 0.7284, 0.7299, 0.7394], ["O", 0.0814, 0.5354, 0.8835], ["Al", 0.0399, 0.0295, 0.8385], ["Al", 0.8496, 0.3911, 0.9336], ["O", 0.7577, 0.6736, 0.9523], ["O", 0.6244, 0.4393, 0.7571], ["O", 0.0287, 0.5712, 0.63]]}, "definitions": "The barrier for holes is the channel's valence edge less the insulator's, and that for electrons is the insulator's conduction edge less the channel's. By our own rule, the glass's valence edge passes over one filled level for every 20 anions, which in oxides usually puts it 0.2 to 0.7 eV under the highest, and with nitrogen can put it further. Its conduction edge passes over up to as many empty levels that are spread over fewer than ten atoms.", "run_times": ["r²SCAN and HSE06 on the channel's crystal in our DFT code (8 atoms): 279 s on 16 vCPUs (AMD EPYC).", "melt, quench and vibrations of the glass with PET-MAD, 6 runs (116 atoms): 2,642 to 3,675 s each on 4 vCPUs (AMD EPYC).", "r²SCAN relaxation of the glass in our DFT code, 6 runs (116 atoms): 158 to 396 s each on 16 vCPUs (AMD EPYC, Intel Xeon).", "levels of the glass in our DFT code, once with HSE06 and twice with dielectric-dependent PBE0, 6 runs (116 atoms): 231 to 496 s each on 16 vCPUs (AMD EPYC, Intel Xeon).", "melt and quench of the insulator on the channel with PET-MAD, 10 runs (262 atoms): 639 to 1,589 s each on 16 vCPUs (AMD EPYC, Intel Xeon).", "r²SCAN relaxation of the stack in our DFT code, 10 runs (262 atoms): 329 to 545 s each on 16 vCPUs (AMD EPYC)."]}